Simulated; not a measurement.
{"formula": "AlTi2V2S8", "space_group": "Imm2", "property": "relaxed structure and formation energy", "method": {"name": "r²SCAN", "program": "dft", "known_error": "On compounds other than oxides and halides in our tests, it missed measured formation enthalpies by 0.06 eV per atom and volumes by 1.6% on average. Its competing phases and elements may have used any of our builds. Put on one zero, their energies agreed within 0.13 meV per atom in nine of ten, but about one magnetic run in fifty ended in another state."}, "notes": ["A learned potential took the relaxation's first steps, and DFT finished it. No distortion of lower symmetry was looked for, except any that an order of spins or orbitals brings, so the crystal may be unstable against one.", "The hull is built from a list of measured and predicted phases of these elements, in the same method. Most of those were relaxed by a learned potential and then loosely by DFT, which in a few left the potential's cell as it was.", "In our tests the cohesive energies of 22 transition metals missed by 0.4 eV per atom on average, and a compound carries its elements' errors in proportion.", "A label such as S1 counts that element's sites, in the structure's order.", "Our list of phases has no other structure of this formula, so none was compared.", "Its gap is called direct or indirect in the zone of the magnetic cell, which is twice as large as the crystal's primitive cell and folds its bands.", "r²SCAN can choose the wrong magnetic order, or give one to a crystal that really has none."], "caution": "Some of these results are doubtful; see the notes after them.", "values": {"formation_energy_eV_per_atom": -1.409, "energy_above_hull_meV_per_atom": 0, "cohesive_energy_eV_per_atom": 4.94, "band_gap_eV": 0.12, "gap_is_direct": true, "least_direct_gap_eV": 0.12, "density_g_per_cm3": 3.27, "volume_Å3_per_atom": 18.78, "magnetic_order": "antiferromagnetic", "kind_of_order_is_decided_in_this_method": true, "net_moment_μB_per_formula_unit": 0.0, "dimensions_of_bonding": 3, "is_polar": true, "nearest_neighbours_Å": {"Al–S": 2.28, "Ti–S": 2.31, "V–S": 2.36}, "neighbours": {"Al": "4 S at 2.28 Å [AlS₄ tetrahedron, angles 104 to 113°]", "Ti": "6 S at 2.31 to 2.61 Å and 2 V at 3.12 Å [TiS₆ octahedron, uneven bonds, angles 79 to 98°]", "V": "6 S at 2.36 to 2.54 Å, 1 V at 3.06 Å and 2 Ti at 3.12 Å [VS₆ octahedron, angles 79 to 99°]", "S1": "2 Ti at 2.34 Å and 1 V at 2.39 Å", "S2": "1 Al at 2.28 Å, 1 V at 2.53 Å and 2 Ti at 2.56 Å", "S3": "1 Ti at 2.31 Å and 2 V at 2.36 Å", "S4": "1 Al at 2.28 Å, 2 V at 2.54 Å and 1 Ti at 2.61 Å"}, "shortest_distances_of_other_pairs_Å": {"Ti–Ti": 3.21}, "lowest_mixture_of_other_formulas": [{"formula": "TiS2", "space_group": "P-3m1", "share_of_atoms": 0.346, "formation_energy_eV_per_atom": -1.498, "structure_is_from": "the Materials Project"}, {"formula": "V3S4", "space_group": "C2/m", "share_of_atoms": 0.337, "formation_energy_eV_per_atom": -1.304, "structure_is_from": "the Materials Project"}, {"formula": "Al2S3", "space_group": "I4_1/amd", "share_of_atoms": 0.192, "formation_energy_eV_per_atom": -1.244, "structure_is_from": "the Materials Project"}, {"formula": "Ti4VS8", "space_group": "C2/m", "share_of_atoms": 0.125, "formation_energy_eV_per_atom": -1.557, "structure_is_by_analogy": true}], "energy_above_that_mixture_meV_per_atom": -18}, "structure": {"cell": {"a": 6.974, "b": 7.026, "c": 9.964}, "sites": [["Al", "2a", 0, 0, 0], ["Ti", "4d", 0, 0.2284, 0.3862], ["V", "4c", 0.2193, 0, 0.6069], ["S", "4c", 0.2437, 0, 0.3674], ["S", "4c", 0.2578, 0, 0.8594], ["S", "4d", 0, 0.2557, 0.6175], ["S", "4d", 0, 0.271, 0.1255]], "relaxed_in": "r²SCAN", "before_relaxation": {"source": "a guess, made by putting other elements into another crystal's structure, and relaxing or resizing it with learned potentials", "space_group": "Imm2", "cell": {"a": 6.966, "b": 7.01, "c": 9.926}, "sites": [["Al", "2a", 0, 0, 0], ["Ti", "4d", 0, 0.2288, 0.3873], ["V", "4c", 0.2248, 0, 0.6096], ["S", "4c", 0.2437, 0, 0.3675], ["S", "4c", 0.2584, 0, 0.861], ["S", "4d", 0, 0.2551, 0.6182], ["S", "4d", 0, 0.2691, 0.1262]]}}, "notes_on_the_results": {"notes": ["Through its 4 S, Al shares corners with 6 Ti and 6 V. Through its 6 S, Ti shares edges with 2 Ti and 4 V, and corners with 3 Al. Through its 6 S, V shares edges with 4 Ti and 2 V, and corners with 3 Al.", "The formation energy is relative to fcc Al, ω-Ti (lower in r²SCAN than its usual form), bcc V and orthorhombic S₈.", "The relaxed crystal is itself among the listed phases, one built by analogy with a form of GaTi₂V₂S₈.", "Calculated moments can open a gap as narrow as this crystal's in one that is really a metal, as r²SCAN's do in TaSe₂, though a real gap may also be wider."]}, "run_times": {"relaxation_and_ground_state": ["The learned potential PET-OMat, first guess at the structure, which DFT may not use (13 atoms): 10 s on 4 vCPUs (AMD EPYC).", "r²SCAN single point, 2 runs (13 atoms): 14 s (192 k-points, light settings) and 16 s (48 k-points, spin-polarised) on 4 vCPUs (AMD EPYC).", "r²SCAN single point, 13 runs (spin-polarised): from 11 s (13 atoms, 192 k-points, light settings) to 47 s (26 atoms, 96 k-points, light settings) on 16 vCPUs (AMD EPYC), summing to 5.4 min.", "r²SCAN relaxation (13 atoms, 192 k-points, spin-polarised, 8 steps): 32 s on 16 vCPUs (AMD EPYC).", "r²SCAN single point with band energies, 2 runs (26 atoms, 192 k-points, spin-polarised): 28 s (bands at 4 k-points) and 68 s (bands at 72 k-points) on 16 vCPUs (AMD EPYC).", "Together these used 2.0 vCPU-hours."]}}